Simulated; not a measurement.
{"film": "amorphous InGaZnO₄ of low density (4.75 g/cm³)", "defect": "one added H", "method": "Plane-wave PAW DFT in VASP 6.6.1, with the potentials In_d, Ga_d_GW, Zn, O and H, at 450 eV, in a periodic amorphous cell of about 72 metal atoms, made self-consistent at the one k-point (¼, ¼, ¼). Each run begins with a rough one in PBEsol, which in a charged cell gives a BRMIX warning, as it starts from neutral atoms. Every run is a single point at a structure that r²SCAN relaxed in our DFT code, in a cell that a learned potential had quenched. A defect's structure is a minimum from a search about one site. It needn't be the lowest there, nor its charge the stable one. The cell has one defect for about 100 O, and a uniform background cancels any charge. Its O are matched to the perfect film's by the least movement, which also names any vacant site, and a distance from the defect is from the nearest of that site and its H. r²SCAN and LAK are meta-GGAs, and HSE06 is a screened hybrid. A quadrupole coupling, as NMR sees it, is C_Q = eQV_zz/h, where V_zz is the largest principal value in size of the electric field gradient at the nucleus, with the atoms at rest and no spin. η is that tensor's asymmetry, from 0 to 1, and near 1 the sign of C_Q means little. Q is 2.85783 for ²H, −25.58 for ¹⁷O, 772 for ¹¹⁵In, 107 for ⁷¹Ga and 122 for ⁶⁷Zn, in mb (Pyykkö, Mol. Phys. 116, 1328, 2018), the last good to 8%. The cores are frozen, so their polarisation is left out. The atoms described are any H, any hydroxyl's O, the nearest metal to any H on metal and, where electrons are trapped, the nearby metal or pair of metals whose spheres gain most s electrons in r²SCAN. Beside an H, those must also match the metals that hold the electrons in our DFT code. If that leaves no O or no metal, the most changed one is added, which is that within 4 Å whose 1s level the defect moves most, up or down. In, Ga and Zn count as bonded to O within 2.65, 2.35 and 2.5 Å, and to H within 2.45, 2.2 and 2.25, and H to O within 1.3.", "film's_making": "The film is modelled by 8 cubic, periodic and stoichiometric cells of 168 atoms, with no surface and no hydrogen of their own. A learned potential cooled each from a melt, at 10 K/ps from 1,900 to 700 K, in a swollen box that it then released, which left it less dense, with wider voids. r²SCAN relaxed the cells to zero pressure, though a cube keeps a shear stress of about 1 GPa, and aged them: it put a vacancy (neutral, and +2) or a proton at each O, or a hydride beside each metal atom, relaxed, undid that and relaxed again, and kept any form that was over 0.04 eV lower with no O–O or metal–metal bond. A wider search can still find lower ones. A sputtered or ALD film isn't made so, and its structure may differ.", "known_errors": "Against PySCF's r²SCAN with all electrons in 11 small molecules, the gradients at In, Ga and Zn were on average 10 to 12% too small with the usual potentials, and 2 to 4% with semicore ones, which free the next s and p shells. With either they were about 4% too small at O, and 3% too large at H. In four cells of amorphous InGaZnO₄, semicore potentials raised In's by 10%, Ga's by 9% and Zn's by 4%. No value here is corrected for that. In five defects' cells with the usual potentials, a cutoff of 600 eV or four k-points moved an element's in r²SCAN by under 1% on average. No larger cell was tried, and no second code has repeated a film.", "lab_check": "Against seven measured couplings of Zn, Ga and O in crystalline oxides and hydroxides, r²SCAN's median miss was 20%, which misses our bar of 15%, LAK's 20% and HSE06's 18%. r²SCAN's were 20 to 26% too small at three Ga, 43% at the one Zn, and up to 17% too large at three O. With semicore potentials, which we tried afterwards, its median miss was 18%. We found none at In or H, or in a film.", "series": "Quadrupole couplings: added H atoms in amorphous InGaZnO₄ of low density (4.75 g/cm³)", "cell": {"name": "cell 3, site 92, from a search of the whole cell", "atoms_with_no_defect": "In24 Ga24 Zn24 O96", "side_Å": 13.65, "film's_density_g/cm³": 4.75}, "charge": "−1", "hydrogen_is": "a hydroxyl", "atoms_within_4_Å_of_the_defect_or_described_below,_by_their_numbers_in_this_cell,_xyz_in_Å": "H 168: 0.00 0.00 0.00; O 117: -0.14 -0.63 0.72; Zn 54: -0.57 0.10 2.50; Zn 58: -1.83 -1.89 0.71; In 23: 1.42 -2.61 0.36; O 84: 1.92 0.85 -2.20; O 92: 2.91 -1.23 0.03; O 122: -1.31 -1.06 -2.71; O 158: -0.58 -3.26 0.06; O 125: 1.44 -2.27 -2.00; Ga 32: 2.90 -0.72 -1.79; O 83: -1.52 -1.73 2.74; O 154: 1.60 3.21 -0.18; In 5: -0.58 -3.08 -2.08; O 76: -1.10 1.77 3.15; O 142: -1.66 3.38 0.59; Ga 37: 2.39 2.59 -1.71; O 130: 0.76 -0.33 3.90; Ga 45: -4.01 -2.22 -0.36", "about_this_form": ["This form is a minimum in r²SCAN, but not in HSE06. Relaxing it in HSE06 in our DFT code led to another structure, with a move of 0.5 Å. All values here, HSE06's included, are at r²SCAN's structure.", "Unlike most, this form came from a search of the whole cell, and its H lies within 3.5 Å of the site.", "Its H is bonded as at charge +1, and metals nearby trap the two further electrons. Except in Ga-rich films with no In, such forms nearly always lie over their site's form at +1 in HSE06, even with the Fermi level at the conduction edge.", "The film doesn't go back once this defect is undone, so its changes include a lasting rearrangement."], "nuclei": [{"nucleus": "²H of atom 168", "is": "a hydroxyl's H", "neighbours_(and_how_many_O_each_metal_has)": "nearest O at 0.966 and 3.04 Å; its O has Zn at 1.98 Å (4 O), Zn at 2.10 Å (3 O), In at 2.54 Å (6 O)", "C_Q_MHz": {"r²SCAN": 0.304, "LAK": 0.305, "HSE06": 0.306}, "η": {"r²SCAN": 0.02, "LAK": 0.02, "HSE06": 0.02}}, {"nucleus": "¹⁷O of atom 117", "is": "a hydroxyl's O", "neighbours_(and_how_many_O_each_metal_has)": "Zn at 1.98 Å (4 O), Zn at 2.10 Å (3 O), In at 2.54 Å (6 O); H at 0.966 Å", "from_the_defect_Å": 0.97, "in_the_perfect_film": "Zn at 1.93 Å (4 O), Zn at 2.04 Å (4 O), In at 2.10 Å (5 O), Zn at 2.19 Å (4 O)", "moved_from_there_Å": 1.4, "in_the_perfect_film_in_r²SCAN": {"C_Q_MHz": -2.67, "η": 0.84}, "C_Q_MHz": {"r²SCAN": -6.48, "LAK": -6.61, "HSE06": -6.53}, "η": {"r²SCAN": 0.29, "LAK": 0.26, "HSE06": 0.3}}, {"nucleus": "⁷¹Ga of atom 45", "is": "a metal with a share of the trapped electrons", "neighbours": "O at 1.85, 1.88 and 1.89 Å; nearest metal Zn at 2.45 Å", "from_the_defect_Å": 4.6, "in_the_perfect_film": "O at 1.82, 1.82, 1.84 and 1.87 Å; nearest metal Ga at 3.04 Å", "moved_from_there_Å": 0.49, "s_electrons_gained_in_r²SCAN": 0.09, "in_the_perfect_film_in_r²SCAN": {"C_Q_MHz": 9.6, "η": 0.73}, "C_Q_MHz": {"r²SCAN": -16.1, "LAK": -17.3, "HSE06": -17.4}, "η": {"r²SCAN": 0.34, "LAK": 0.33, "HSE06": 0.31}}, {"nucleus": "⁶⁷Zn of atom 58", "is": "a metal with a share of the trapped electrons", "neighbours": "O at 1.97, 2.06 and 2.10 Å; nearest metal Ga at 2.45 Å", "from_the_defect_Å": 2.72, "in_the_perfect_film": "O at 1.89, 1.93, 1.98 and 2.06 Å; nearest metal Ga at 2.73 Å", "moved_from_there_Å": 0.43, "s_electrons_gained_in_r²SCAN": 0.07, "in_the_perfect_film_in_r²SCAN": {"C_Q_MHz": 27.1, "η": 0.72}, "C_Q_MHz": {"r²SCAN": 24.0, "LAK": 24.6, "HSE06": 25.0}, "η": {"r²SCAN": 0.7, "LAK": 0.72, "HSE06": 0.77}}], "other_atoms_within_4_Å": {"columns": "the atom (and its neighbours), its distance from the defect in Å, C_Q in MHz in the perfect film in r²SCAN, the same here in r²SCAN, LAK and HSE06, and η here in r²SCAN", "rows": ["Zn 54 (4 O) 2.57 38.2 21.2 21.5 22.0 0.94", "In 23 (6 O, was 5 O) 2.99 195 -290 -287 -304 0.83", "O 84 (Ga2Zn) 3.04 5.73 5.41 5.06 5.58 0.41", "O 92 (In2Ga) 3.16 4.95 4.86 4.29 5.17 0.27", "O 122 (In2Zn) 3.19 -3.24 4.75 4.49 4.88 0.85", "O 158 (In3Zn, was InGaZn) 3.32 4.91 1.63 1.63 1.65 0.61", "O 125 (In3Ga, was In3) 3.36 5.68 4.78 4.34 5.08 0.31", "Ga 32 (5 O, was 4 O) 3.49 22.7 -19.6 -19.7 -20.3 0.38", "O 83 (GaZn3, was GaZn2) 3.58 -3.74 -3.41 -3.17 -3.59 0.59", "O 154 (Ga2Zn) 3.59 5.82 5.69 5.18 5.87 0.20", "In 5 (5 O) 3.77 -39 258 253 271 0.44", "O 76 (GaZn2) 3.78 4.75 4.87 4.41 5.05 0.41", "O 142 (GaZn2) 3.82 5.63 5.68 5.25 5.82 0.36", "Ga 37 (4 O) 3.92 -11.2 -11.8 11.7 -12.2 0.99", "O 130 (InZn2, was In2Zn2) 3.98 -2.92 -3.38 -3.14 -3.56 0.58"]}, "run_times": ["r²SCAN ground state, with core levels and field gradients, in VASP, 2 runs (168 to 169 atoms): 928 to 1,277 s each on 16 vCPUs (AMD EPYC, Intel Xeon).", "LAK ground state, with core levels and field gradients, in VASP (169 atoms): 844 s on 16 vCPUs (AMD EPYC).", "HSE06 ground state, with core levels and field gradients, in VASP (169 atoms): 3,559 s on 16 vCPUs (AMD EPYC)."]}